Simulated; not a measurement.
{"series": "Al in place of Zn at the dislocations of ZnS", "what_changes": "the dislocation", "about": "These values are gathered from the members' own records, and the series may have further members that aren't given here. A pair of members is compared in the methods that have both. The methods disagree on it if two put it in opposite orders, each by more than any stated margin, and it's otherwise too close to tell if one is within that margin. Signs are counted likewise. A percentage is null where the mean size is within the margin. Agreement between methods doesn't show that they're right.", "quantities": [{"quantity": "the binding energy at the best place found, with the Fermi level at mid-gap unless a note says otherwise, in eV (positive for attraction)", "methods_and_checks": ["Plane-wave PAW DFT, on periodic arrays of dislocations 1 to 4 nm apart. r²SCAN relaxed the structures, and the other methods are single points. This kind of calculation missed its small check against measurements. In Si, r²SCAN binds neutral O 44% and neutral B 90% more strongly than measured, and neutral Au 53% more weakly, though measurements average over sites. A weaker check of sites, mostly against images of nitride alloys, passed with 9 of 10: in eight cases in GaN, AlN and diamond (four from one experiment) r²SCAN puts the solute on the observed side of the core, as its size alone would, and in GaN it picks the dislocation that gathers more Al, but not the one that gathers more Mg. Binding energies in other hosts, and the charge levels, are unchecked."], "members": [{"member": "30° Shockley partial (S core)", "note": "Its charge is +1 at the core and +1 in the perfect crystal. Its record lists doubts."}, {"member": "30° Shockley partial (Zn core)", "note": "Its charge is +1 at the core and +1 in the perfect crystal. Its record lists doubts."}, {"member": "perfect screw dislocation (shuffle set)", "note": "Its charge is +1 at the core and +1 in the perfect crystal.", "r²SCAN": 0.09, "HSE06": 0.05, "dielectric-dependent r²SCAN hybrid": 0.08}]}]}